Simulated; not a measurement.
{"formula": "HfZrBiP", "space_group": "P-6m2", "property": "electric field gradients and quadrupole couplings", "method": {"name": "r²SCAN", "program": "dft", "known_error": "In our tests on 74 crystals, 83 quadrupole couplings of various elements lay typically 10% from the measured ones, and within 25% four times in five, though small ones can be far off."}, "notes": ["The gradients are for atoms at rest. Vzz is the tensor's principal value of largest size. A coupling is the size of eQVzz/h, for the isotope's tabulated quadrupole moment Q (Stone, IAEA, INDC(NDS)-0833, 2021, and for Bi arXiv:2503.19488). A site's number counts its element's sites in the structure's order. The gradients are calculated with harder PAW data than usual, which can change the gradients at elements other than Bi by about a tenth.", "Spin–orbit coupling is left out, which can move the gradients at and beside Hf and Bi. In our tests it moved some heavy elements' by next to nothing, and Bi's in Bi₂Se₃ by over half."], "caution": "Some of these results are doubtful; see the notes after them.", "values": {"sites": {"Hf": {"Vzz_1e21_V_per_m2": -3.63, "asymmetry": 0.0, "isotope": "177Hf", "quadrupole_coupling_size_MHz": 296, "highest_NQR_line_MHz": 63.5}, "Zr": {"Vzz_1e21_V_per_m2": -1.44, "asymmetry": 0.0, "isotope": "91Zr", "quadrupole_coupling_size_MHz": 6.12, "highest_NQR_line_MHz": 1.84}, "Bi1": {"Vzz_1e21_V_per_m2": -16.3, "asymmetry": 0.0, "Vzz_axis": "along c", "isotope": "209Bi", "quadrupole_coupling_size_MHz": 166, "highest_NQR_line_MHz": 27.7}, "Bi2": {"Vzz_1e21_V_per_m2": -11.6, "asymmetry": 0.0, "Vzz_axis": "along c", "isotope": "209Bi", "quadrupole_coupling_size_MHz": 118, "highest_NQR_line_MHz": 19.7}, "P": {"Vzz_1e21_V_per_m2": 0.15, "asymmetry": 0.0}}}, "structure": {"cell": {"a": 3.853, "c": 13.461}, "sites": [["Hf", "2g", 0, 0, 0.3498], ["Zr", "2h", "1/3", "2/3", 0.1529], ["Bi", "1a", 0, 0, 0], ["Bi", "1d", "1/3", "2/3", 0.5], ["P", "2i", "2/3", "1/3", 0.2538]], "relaxed_in": "r²SCAN", "starting_structure": "a calculated one from the Open Quantum Materials Database"}, "ground_state": {"method": "r²SCAN", "program": "dft", "energy_above_hull_meV_per_atom": 0, "magnetic_order": "none"}, "notes_on_the_results": {"notes": ["By Löwdin's projections, Bi1's p orbital along the axis of Vzz holds 1.28 electrons, and the two across it 1.20 each on average; Bi2's p orbital along the axis of Vzz holds 1.27 electrons, and the two across it 1.20 each on average. These counts move charge from anions to cations, so they compare only between sites with like neighbours, and to about 0.03 electron. In our tests an imbalance of under 0.2 electron followed the gradient poorly.", "At Hf, Zr and P, a coarser mesh of k-points may change the gradient by up to a quarter, or by 0.04 × 10²¹ V/m² where it is small."]}, "run_times": {"this_property": ["r²SCAN single point with electric field gradients (8 atoms, 2,646 k-points, 800 eV cutoff): 84 s on 16 vCPUs (Intel Xeon).", "r²SCAN single point with electric field gradients (8 atoms, 1,445 k-points, 800 eV cutoff): 2.0 min on 4 vCPUs (AMD EPYC).", "r²SCAN single point (8 atoms, 676 k-points): 41 s on 4 vCPUs (AMD EPYC).", "Together these used 33 vCPU-minutes."]}}